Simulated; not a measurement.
{"fragment": "CoH(PF3)3", "formula": "CoP3HF9", "face": "CoSi(100)", "about": "Part of a network of reactions for the thermal atomic layer deposition of CoSi on itself. The slab was cut from the crystal at rev-vdW-DF2's lattice (a = 4.419 Å), and is 7.5 Å thick, with its lowest 50% of atoms held and Co and Si outermost. In rev-vdW-DF2 it had the lowest surface energy, by only 1 to 3%, of 29 endings of 6 low-index faces that aren't polar, each in its smallest cell, at chemical potentials midway between those of the film's equilibria with its two neighbouring solids. In rev-vdW-DF2's tests of this slab with Cl, CO and an adatom, a finer k-mesh than the energies' moved an energy of adsorption by up to 0.008 eV (0.5%), a wider cell (where the site was the same) by 0.005 eV (0.3%), and more held layers by 0.01 eV (0.7%), where the percentages are of those energies' mean size. The clean slab has no moment in rev-vdW-DF2, but r²SCAN+rVV10 has a magnetic state that is 20 meV an atom lower, which isn't used.", "method": "Plane-wave PAW DFT. rev-vdW-DF2 made the structures and vibrations, from starts that learned potentials proposed, and r²SCAN+rVV10, optB88-vdW and RPBE are single points on those structures. optB88-vdW is close kin to rev-vdW-DF2, so their agreement shows little, and RPBE has no dispersion, so it binds large fragments too weakly. A star marks what is adsorbed. Each fragment is alone in its cell on a clean face, where a film that grows is crowded and rough. Energies are electronic, with no zero-point energy unless they say so. The slab is Co64Si64, with its lowest 64 atoms held, in a cell of 1.56 nm² by 25 Å, with a dipole correction. Its k-mesh is 2×2 shifted for structures and 2×2 shifted for energies, which are extrapolated from a Gaussian smearing of 0.2 eV. Each energy had a search for lower electronic states. rev-vdW-DF2's also tested for a magnet, and the other methods have spin only where it found one. Free molecules and solids were relaxed in rev-vdW-DF2 too, in cells and meshes of their own, and each method has one cutoff for them and the slab. Atoms count as bonded within 1.22 times the sum of their covalent radii plus 0.1 Å, and hollows of different stacking aren't told apart. Wavenumbers are with the slab held still, so by the reduced mass the stretch of a bond to one of its atoms is too low, by up to about half where that atom is much the lighter.", "search": "The learned potential PET-MAD relaxed 112 starts, which were made by docking it at random sites. It then tried 96 changes to the lowest. Another learned potential relaxed 144 more starts. DFT relaxed 4 of the proposed structures.", "known_errors": ["Against 9 binding energies of H, O and small molecules on Ru, Rh and Ir, derived from measurements, the mean absolute error was 0.33 eV (29% of the mean size) in rev-vdW-DF2, 0.49 (43%) in r²SCAN+rVV10, 0.33 (29%) in optB88-vdW and 0.29 (25%) in RPBE. In rev-vdW-DF2, all of them were too strong. RPBE's error is mostly that of NH₃ and two alkanes, which it binds too weakly or not at all. In rev-vdW-DF2, 7 differences between them of over 0.2 eV (0.61 on average) were 25% off, and 100% had the right sign. So rev-vdW-DF2 missed our pass mark (0.2 eV and 25%, with differences under 50% off and 85% right in sign). Trends between faces are barely tested. No measured case had a halogen, a precursor or a large ligand, or was on Mo or a compound.", "In all 26 whole reactions that were checked against tabulated enthalpies (of metal halides, carbonyls and RuO₄), all four methods put the way from the gaseous precursor to the film too far uphill, by a mean 1.6 to 1.9 eV a molecule (47% to 57% of the mean size). Their spread doesn't show this error, and how it's shared among the steps is unknown.", "A random 75 early fragments were searched again, about three times as hard and from another seed. In rev-vdW-DF2 that found a state over 0.1 eV lower (3% of a mean formation energy) in 6 of them, by at most 0.8 eV. The larger ones among them had had about 50 to 65 starts on PET-MAD, where later ones have 112."], "first_starts_that_became_something_else_on_PET-MAD": {"CoH(PF3)2* + PF3*": 33, "CoH(PF2)(PF3)2* + F*": 12, "CoH(PF2)(PF3)* + PF3* + F*": 9, "CoH(PF2)2(PF3)* + 2 F*": 6, "others": 18}, "formation_energy_eV": {"reaction": "Co(solid) + 9 HF(g) + 3 PH3(g) → CoH(PF3)3* + 8.5 H2(g)", "rev-vdW-DF2": -7.73, "r²SCAN+rVV10": -8.51, "optB88-vdW": -8.19, "RPBE": -4.67, "range": "3.84 eV, 53% of their mean size (0.78 eV without RPBE)", "signs": "agree"}, "in_rev-vdW-DF2": {"bonded": "Co to 2 Co and 1 Si; P to 1 Co; H to 1 Co", "bonds_to_the_slab_Å": {"Co1–Si(s)": [2.21], "Co1–Co(s)": [2.72, 2.78], "P11–Co(s)": [2.23], "H14–Co(s)": [1.64]}, "own_bonds_Å": {"Co1–P3": 2.08, "F2–P3": 1.57, "P3–F4": 1.58, "P3–F5": 1.58, "Co1–P7": 2.13, "F6–P7": 1.57, "P7–F8": 1.59, "P7–F9": 1.59, "Co1–P11": 2.36, "F10–P11": 1.64, "P11–F12": 1.6, "P11–F13": 1.6, "Co1–H14": 1.66}, "bader_charge_e": -0.54, "bader_charges_e": {"Co1": -0.01, "F2": -0.78, "P3": 2.38, "F4": -0.81, "F5": -0.8, "F6": -0.78, "P7": 2.35, "F8": -0.81, "F9": -0.8, "F10": -0.79, "P11": 2.14, "F12": -0.81, "F13": -0.8}, "work_function_eV": {"clean": 4.79, "with_it": 5.35}, "d_band_centre_of_the_bonded_atoms_when_clean_eV": -1.15, "moment_of_the_cell_μB": 0.01, "largest_move_of_a_slab_atom_Å": 0.17, "wavenumbers_cm-1": "24 32 42 42 52 63 75 82 90 101 116 145 166 184 194 201 211 213 259 304 314 332 344 356 369 369 407 480 489 498 547 668 728 769 788 806 808 817 819 862 1103 1324", "poses_and_their_eV_above_it_on_the_structures_mesh": [["Co to 2 Co and 1 Si; P to 1 Co; H to 1 Co", 0.0], ["Co to 2 Co and 1 Si; P to 1 Co; H to 1 Co", 0.2]], "structure_Å": "Co1 0.00 0.00 1.74; F2 -0.77 -1.32 4.53; P3 -0.89 -1.42 2.96; F4 -0.43 -2.93 2.82; F5 -2.45 -1.68 2.90; F6 1.43 0.54 4.51; P7 1.46 0.91 2.98; F8 2.99 0.56 2.75; F9 1.62 2.48 3.15; F10 -1.14 1.57 3.86; P11 -1.62 1.62 2.29; F12 -1.64 3.22 2.39; F13 -3.11 1.24 2.74; H14 1.27 -1.04 1.46; Co(s) 0.73 0.76 -0.84; Si(s) -0.85 -0.90 -0.09; Co(s) -1.71 1.32 0.09; Co(s) 1.34 -1.76 -0.01"}, "notes_on_the_results": {"doubts": ["It has a moment, but r²SCAN+rVV10 would make the whole slab a magnet. So that method ran without spin, and its energy includes rev-vdW-DF2's change with spin, of -0.00 eV."]}, "run_times": ["a search for a fragment's poses with the learned potential PET-MAD (142 atoms): 1,339 s on 16 vCPUs (AMD EPYC).", "relaxations with a learned potential, and not DFT (142 atoms): 17 s on one shared H100.", "rev-vdW-DF2 relaxation of a slab, 5 runs (128 to 142 atoms): 64 to 3,660 s each on 16 vCPUs (AMD EPYC, Intel Xeon).", "rev-vdW-DF2 single point on a slab, with a search for lower electronic states, 4 runs (128 to 142 atoms): 55 to 2,244 s each on 16 vCPUs (AMD EPYC).", "r²SCAN+rVV10 single point on a slab, with a search for lower electronic states, 2 runs (128 to 142 atoms): 196 to 213 s each on 16 vCPUs (AMD EPYC).", "optB88-vdW single point on a slab, with a search for lower electronic states, 2 runs (128 to 142 atoms): 63 to 598 s each on 16 vCPUs (AMD EPYC).", "RPBE single point on a slab, with a search for lower electronic states, 2 runs (128 to 142 atoms): 44 to 597 s each on 16 vCPUs (AMD EPYC).", "rev-vdW-DF2 force constants of an adsorbate by finite differences in the DFT code, 3 runs (142 atoms): 1,861 to 7,348 s each on 16 vCPUs (AMD EPYC, Intel Xeon)."]}